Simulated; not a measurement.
{"formula": "Ti2CN", "space_group": "P4/mmm", "property": "electric field gradients and quadrupole couplings", "method": {"name": "r²SCAN", "program": "dft", "known_error": "In our tests on 74 crystals, 83 quadrupole couplings of various elements lay typically 10% from the measured ones, and within 25% four times in five, though small ones can be far off."}, "notes": ["The gradients are for atoms at rest. Vzz is the tensor's principal value of largest size. A coupling is the size of eQVzz/h, for the isotope's tabulated quadrupole moment Q (Stone, IAEA, INDC(NDS)-0833, 2021). A site's number counts its element's sites in the structure's order."], "caution": "Some of these results are doubtful; see the notes after them.", "structure": {"cell": {"a": 3.025, "c": 4.275}, "sites": [["Ti", "1a", 0, 0, 0], ["Ti", "1d", 0.5, 0.5, 0.5], ["C", "1b", 0, 0, 0.5], ["N", "1c", 0.5, 0.5, 0]], "relaxed_in": "r²SCAN", "starting_structure": "an ordered model of a disordered alloy, made by putting other elements into a structure from the Materials Project or the Crystallography Open Database and relaxing it with the learned potential PET-OMat"}, "values": {"sites": {"Ti1": {"Vzz_1e21_V_per_m2": -3.89, "asymmetry": 0.0, "isotope": "49Ti", "quadrupole_coupling_size_MHz": 23.2, "highest_NQR_line_MHz": 4.97}, "Ti2": {"Vzz_1e21_V_per_m2": 3.91, "asymmetry": 0.0, "isotope": "49Ti", "quadrupole_coupling_size_MHz": 23.3, "highest_NQR_line_MHz": 5.0}, "C": {"Vzz_1e21_V_per_m2": -0.03}, "N": {"Vzz_1e21_V_per_m2": -0.16, "asymmetry": 0.0, "Vzz_axis": "along c (towards a neighbouring Ti)", "isotope": "14N", "quadrupole_coupling_size_MHz": 0.081, "highest_NQR_line_MHz": 0.06}}}, "ground_state": {"method": "r²SCAN", "program": "dft", "energy_above_hull_meV_per_atom": 6, "magnetic_order": "none"}, "notes_on_the_results": {"notes": ["At N, a coarser mesh of k-points changes the gradient by 9%.", "By Löwdin's projections, N's p orbital along the axis of Vzz holds 1.43 electrons, and the two across it 1.43 each on average. These counts move charge from anions to cations, so they compare only between sites with like neighbours, and to about 0.03 electron. In our tests an imbalance of under 0.2 electron followed the gradient poorly.", "At Ti1, Ti2 and C, a coarser mesh of k-points may change the gradient by up to a quarter, or by 0.04 × 10²¹ V/m² where it is small.", "At C the asymmetry comes out as 0.00. Only Vzz is given as a value, and it shows only that the gradient is near zero, since in a metal so small a one may be mostly the k-mesh's noise.", "The remaining notes are on the crystal's structure and ground state.", "The crystal lies 6 meV per atom above another structure of this formula, one from our own calculations in space group I4_1/amd."]}, "run_times": {"this_property": ["r²SCAN single point with electric field gradients (4 atoms, 24,336 k-points): 11 s on 16 vCPUs (AMD EPYC).", "r²SCAN single point with electric field gradients (4 atoms, 10,108 k-points): 10 s on 4 vCPUs (AMD EPYC).", "r²SCAN single point (4 atoms, 5,324 k-points): 10 s on 4 vCPUs (AMD EPYC).", "Together these used 4.3 vCPU-minutes."]}}